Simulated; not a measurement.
{"formula": "Mg3Ir2PtIn3", "space_group": "P-62m", "property": "orbital make-up of the electronic states", "method": {"name": "r²SCAN, with Löwdin's projections of the states", "program": "our DFT code", "known_error": "In our tests on 61 crystals, our DFT code and VASP agreed within 0.05 eV on a centre and 1 point on a share nine times in ten, but another choice of orbitals often changes a share by 10 to 60% of itself, and typically moves a centre by 0.1 eV, or by 0.3 for an early metal's d and 0.7 for a metal's p."}, "notes": ["Our DFT code projects the states on free atoms' orbitals, made orthogonal by Löwdin's method, and our own script averages over energy, so counts and shares are approximate.", "A shell's centre is the mean energy of the middle 80% of its filled states, over all its element's atoms, and its marks are the means around their 10% and 90% points. Its count includes its share of the bonds, so a formally empty shell has one too.", "Energies are from the Fermi level, and states are counted down to −12 eV, or −17 for In 5s and In 5p. A shell may have gaps between its marks, so its centre is a mean and needn't be a level. Weight in a distant band can pull a mark far out, and the centre too.", "Densities of states are of both spins, and are converged to about 5%, except beside narrow peaks and in dips. Those at the Fermi level are averaged over about 0.1 eV, so beside a steep edge they take in its tail.", "The rest of the states lies in shells that aren't named, such as most elements' outer s, or in no orbital, as between the atoms. Most metals' empty p shells aren't projected on, so their neighbours' counts and shares take in part of that weight.", "These states are calculated without spin–orbit coupling, which would split In 5p, Ir 5d and Pt 5d."], "structure": {"cell": {"a": 7.597, "c": 3.185}, "sites": [["Mg", "3f", 0.2785, 0, 0], ["Ir", "2c", "1/3", "2/3", 0], ["Pt", "1b", 0, 0, 0.5], ["In", "3g", 0.6173, 0, 0.5]], "relaxed_in": "r²SCAN", "starting_structure": "a calculated one from the Alexandria database"}, "values": {"filled_shells": {"Ir 5d": {"electrons_per_atom": 8.3, "centre_eV": -2.38, "lower_mark_eV": -4.1, "upper_mark_eV": -1.0}, "Pt 5d": {"electrons_per_atom": 9.3, "centre_eV": -3.47, "lower_mark_eV": -4.6, "upper_mark_eV": -2.2}, "In 5s": {"electrons_per_atom": 1.3, "centre_eV": -6.26, "lower_mark_eV": -8.8, "upper_mark_eV": -2.1}, "In 5p": {"electrons_per_atom": 2.5, "centre_eV": -3.58, "lower_mark_eV": -7.0, "upper_mark_eV": -0.6}}, "states_at_the_fermi_level_per_eV_per_atom": 0.42, "mean_states_per_eV_per_atom_in_ranges_from_the_fermi_level": {"−1.5 to 0 eV": 0.51, "−0.3 to 0 eV": 0.45, "0 to 0.3 eV": 0.35, "0 to 1.5 eV": 0.28}, "shares_at_the_fermi_level_percent": {"In 5p": 37, "Ir 5d": 29, "In 5s": 8, "Pt 5d": 4, "the rest": 22}, "states_at_the_fermi_level_per_eV_per_atom_of_its_element": {"Ir 5d": 0.55, "Pt 5d": 0.16, "In 5s": 0.096, "In 5p": 0.46}}, "ground_state": {"method": "r²SCAN", "program": "our DFT code", "energy_above_hull_meV_per_atom": 82, "magnetic_order": "none"}, "notes_on_the_results": {"notes": ["Within 1.5 eV of the Fermi level the density of states, per eV and atom and averaged over about 0.1 eV, is highest (0.88) at −1.40 eV. Within 1.5 eV of the Fermi level it is lowest (0.15) at +1.45 eV."]}, "run_times": {"this_property": ["Our DFT code, r²SCAN single point with density of states (9 atoms, 396 k-points, 2,100-point k-mesh for the density of states): 23 s on 16 vCPUs (AMD EPYC)."]}}